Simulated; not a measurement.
{"formula": "NiRhPdGa", "space_group": "F-43m", "property": "optical response and colour of a metal", "method": {"name": "r²SCAN", "program": "dft", "known_error": "In our tests on 21 metals, its reflectance near 633 nm missed the measured one by 4 percentage points in the median, but by 19 to 28 in copper, TiN and AuAl₂, and in an earlier test by 38 in VN."}, "notes": ["The spectrum is that of independent particles, without local fields or spin–orbit coupling. The free electrons' damping isn't calculated, but taken as 0.1 eV. The transitions between bands are smeared by 0.1 eV, and their lifetimes, which would smooth peaks and dips, are left out.", "A reflectance is a flat surface's at normal incidence, and the colour is that of its mirror reflection in daylight. They and ε are means over polarisations. The film is free-standing and has that mean ε, and the sunlight is AM1.5G. The sphere is far smaller than the wavelength, and a value for a range is a mean over photon energy.", "These are the figures of the magnetic order that is given, and can change much with that order. The plasma energy and colour can be far off if the moments are false.", "The lowest plasmon is taken as the first energy at which ε₁ rises through zero with an ε₂ under 2, or under 5 if that zero is sharp. The strongest peak of energy loss can lie far higher. Over 8 eV ε₁ often grazes zero, so the plasmon can be many eV wide, and another zero could have counted. Its energy hasn't been tested against measurement.", "The remaining notes are on the crystal's structure and ground state.", "r²SCAN can give a metal moments that are too large, or that the real one lacks, and can choose the wrong order."], "caution": "The crystal's structure or ground state is in some doubt; see the notes after the results.", "values": {"unscreened_plasma_energy_of_free_electrons_eV": 4.37, "lowest_plasmon_eV": 16.66, "interband_onset_eV": null, "reflectance_percent": {"450 nm": 55, "550 nm": 60, "633 nm": 56, "650 nm": 56}, "permittivity_at_633_nm": {"ε1": 3.2, "ε2": 26}, "interband_ε2": {"0.5 eV": 47, "0.75 eV": 26, "1 eV": 28, "1.25 eV": 29, "1.5 eV": 25, "2 eV": 27, "3 eV": 12, "5 eV": 5.6}, "colour_CIELAB": {"L*": 81, "a*": -3, "b*": 4, "C*": 5}, "sunlight_absorbed_by_an_opaque_piece_percent": 41, "daylight_through_a_10_nm_film_percent": 18, "absorption_of_a_small_sphere_in_water_um2_per_um3": {"400 to 700 nm": 15, "700 to 1350 nm": 4.8}, "mean_interband_ε2_from_800_to_2500_nm": 29}, "structure": {"cell": {"a": 5.958}, "sites": [["Ni", "4a", 0, 0, 0], ["Rh", "4c", 0.25, 0.25, 0.25], ["Pd", "4d", 0.75, 0.75, 0.75], ["Ga", "4b", 0.5, 0.5, 0.5]], "relaxed_in": "r²SCAN", "starting_structure": "a calculated one from the Alexandria database"}, "ground_state": {"method": "r²SCAN", "program": "dft", "energy_above_hull_meV_per_atom": 69, "magnetic_order": "ferromagnetic", "kind_of_order_is_decided_in_this_method": false}, "notes_on_the_results": {"notes": ["The mean ε₁ first rises through zero at 0.90 eV, but with an ε₂ of 28 that is too damped to count as a plasmon. The lowest zero that is sharp, or has little loss, is the plasmon at 16.66 eV.", "Up to 8 eV, the mean ε₂ of the transitions between bands has a local peak of 7.6 at 5.6 eV. It is already over 1 at 0.3 eV, the lowest energy that is looked at, so no onset is given. A clear window, in which it stays under 1 just above the plasmon, is looked for only where the plasmon lies under 5 eV.", "Between 0.5 and 5 eV, a small sphere of it in water absorbs with its most prominent peak at 4.60 eV, where its cross-section for each volume is 70 μm² per μm³ and ε is −0.96 + 6.0i. The sphere's plasmon needs ε₁ near −3.5 and a small ε₂.", "The remaining notes are on the crystal's structure and ground state.", "The magnetic order is undecided, since the lowest states are too close to rank with confidence.", "A non-collinear magnetic order, of which none was calculated, is likely to be lower."]}, "run_times": {"this_property": ["r²SCAN single point with independent-particle optics (4 atoms, 16×16×16 k-mesh, 68 bands, k·p interpolation between the k-points, spin-polarised): 1.8 min on 4 vCPUs (AMD EPYC)."]}}